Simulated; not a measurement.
{"formula": "SrC2O2N2", "space_group": "R3c", "property": "point defect", "of": {"defect": "N on O's site", "site": ["O", "18b", 0.141, 0.4278, 0.8132]}, "method": {"name": "HSE06 supercell at one k-point, with the atoms held where r²SCAN left them after a search in PBEsol, and corrected for its size", "program": "VASP 6.6.1, with our DFT code for the band gap and the permittivities, and pydefect 0.10.1 for the correction"}, "notes": ["Charges from +1 to −1 were calculated, in a supercell of 84 atoms whose images lie 10.8 Å apart. There, at one mean-value k-point, away from Γ, VASP relaxed eleven defect structures with PBEsol, and then, with r²SCAN, the best at each charge that the defect held. A relaxation stops, often at its first step in the second functional, once it is predicted to gain under 4 meV more in the first or 8 meV in the second, and that gain is counted. One that runs out of steps may have up to 50 meV left. The size correction (after Kumagai and Oba) uses a static permittivity of 8.8 to 8.9 by axis. Of two sites it is on the one that is lowest at a charge of −1, by 0.16 eV in PBEsol. Its other charges were started only there, and on another site its levels may differ.", "Each charge's spin was chosen at a k-point that splits degenerate levels, and in PBEsol unless another came close there, so a higher one may be the true one. Only the nearest neighbours are listed, so longer bonds may be left out.", "The remaining notes are on the crystal's structure and ground state.", "The gap in r²SCAN is typically 20 to 30% too narrow, by our tests."], "caution": "Some of these results are doubtful; see the notes after them.", "structure": {"cell": {"a": 11.914, "c": 12.56}, "sites": [["Sr", "18b", 0.0049, 0.3573, 0], ["C", "18b", 0.1204, 0.022, 0.1416], ["C", "18b", 0.1263, 0.0423, 0.8811], ["O", "18b", 0.141, 0.4278, 0.8132], ["O", "18b", 0.1704, 0.4175, 0.5421], ["N", "18b", 0.023, 0.1247, 0.6405], ["N", "18b", 0.0442, 0.1306, 0.3827]], "relaxed_in": "r²SCAN", "starting_structure": "a measured one from the Crystallography Open Database"}, "values": {"host_band_gap_eV": 5.38, "stable_charges": [1, 0, -1], "transition_levels": [{"charges": "+1/0", "above_valence_band_eV": 0.48, "below_conduction_band_eV": 4.9}, {"charges": "0/-1", "above_valence_band_eV": 2.44, "below_conduction_band_eV": 2.94}]}, "ground_state": {"method": "r²SCAN", "program": "our DFT code", "energy_above_hull_meV_per_atom": 0, "magnetic_order": "none"}, "notes_on_the_results": {"notes": ["VASP then ran HSE06 on three of the defect's structures and on the perfect cell, with the atoms held. Those are the states that were stable in r²SCAN or might become so, and the hybrid hasn't tested any other charge. The valence-band top is the perfect cell's highest level, moved by r²SCAN's step from its k-point to the true top, and the gap of 5.4 eV is HSE06's by our DFT code.", "As the Fermi level rises through the gap, the defect's charge goes from +1 to 0, then −1. (+1/0) lies 0.48 eV above the valence-band top and 4.90 eV below the conduction-band bottom. (0/−1) lies 2.44 eV above the valence-band top and 2.94 eV below the conduction-band bottom.", "Counting from the valence-band top, the study from r²SCAN's energies, in the same gap, has (+1/0) at 0.65 eV; (0/−1) at 2.43 eV.", "At a charge of −1, it has 1 C at 1.30 Å, where O had 1 C at 1.29 Å. At a charge of 0, with one unpaired electron and 83% of the atoms' spin on one N, it has 1 C at 1.32 Å, where O had 1 C at 1.29 Å. At a charge of +1, with two unpaired electrons and 57% of the atoms' spin on one N, it has 1 C at 1.33 Å, where O had 1 C at 1.29 Å.", "At a charge of +1, HSE06 leaves a force of 0.9 eV/Å, net of any in the perfect cell, on an atom, so that state might gain up to some tenths of an eV by relaxing.", "At a charge of +1 at least one starting structure didn't settle, or rearranged the whole cell, and is left out.", "In the study in r²SCAN, the last hole at a charge of +1 is bound hardly more deeply, if at all, than one that traps itself in the perfect crystal, which gains 0.55 eV with its self-interaction avoided. So it may belong or pass to the host, and that charge may not be stable. HSE06 often makes so wide a gap too narrow, by a few tenths of an eV or, in the widest, by over 2 eV, so levels may lie further from one edge or both than is given, and one just inside the true gap may be missed."], "on_the_method": {"known_error": "This sort of defect wasn't checked systematically, but donors' levels deeper than 0.1 eV were 0.3 eV from measured ones on average, and anion vacancies' 0.5 eV."}}, "run_times": {"this_property": ["Our DFT code, r²SCAN single point (42 atoms, 3×3×3 k-mesh): 23 s on 4 vCPUs (Intel Xeon 6975P-C).", "Our DFT code, HSE06 single point with band energies (42 atoms, 3×3×3 k-mesh, bands at 1 k-point): 2.4 min on 16 vCPUs (AMD EPYC).", "Our DFT code, r²SCAN single point with band energies (42 atoms, 54 k-points, bands at 4 k-points): 15 s on 16 vCPUs (AMD EPYC).", "Our DFT code, r²SCAN DFPT Γ-point phonons, permittivity and Born charges with their ground state (42 atoms, 3×3×3 k-mesh, further k-points of its own for the field's response): 3.0 min on 16 vCPUs (AMD EPYC).", "pydefect, finite-size charge corrections, 12 runs: 2 to 3 s each on 4 vCPUs, summing to 26 s.", "Its runs, timed or not, include those on the perfect crystal, and the semilocal search for the defect's structures."]}}